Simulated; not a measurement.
{"material": "amorphous La₅₅Zr₂₃Lu₂₂ oxynitride with 47% N", "family": "amorphous high-κ oxides", "design": {"base": "La", "second": "Lu", "second_percent": 22, "third": "Zr", "third_percent": 23, "fourth": null, "fourth_percent": 0, "nitrogen": 47}, "nominal_atomic_percent": {"La": 23.83, "Lu": 9.53, "N": 26.63, "O": 30.03, "Zr": 9.97}, "method": "One cell of this glass, which learned potentials quenched from the melt and DFT then relaxed. One cell's values scatter about the glass's. Springs kept the hot anions from pairing. So fast a quench leaves more disorder than a real glass has, and the composition may really crystallise or unmix. VASP then calculated the cells in r²SCAN+rVV10 at one k-point, without spin. A cell counts as relaxed if no force is over 0.15 eV/Å. A learned potential proposes how the ions follow a strain or a field, and directions in which it slides are pinned. That can leave one cell's modulus a fifth too high. The moduli are Voigt's averages, an upper bound. Neighbours are counted within 1.32 times the cation's usual distance to its three nearest anions, and their means are over the cations. The mean bond length averages each kind of bond's median. The formation energy is from the elements' crystals and molecules, whose runs had their own cutoff and k-meshes, with no correction. The electrons' responses are plain r²SCAN's. The spectrum is of independent electrons on a finer mesh, with the empty bands raised by HSE06's shift. Tauc's line is fitted where α is 30,000 to 200,000 per cm, and no gap is given where it ends well below the cells' lowest transitions. The index is at 633 nm, from ε∞ in a finite field, with that spectrum's dispersion.", "check_against_measurements": {"summary": "Against measurements on dense films and bulk glasses of oxides and oxynitrides, this method's mean error, and its root-mean-square error in a change, were: density 1% low and 5% (45 cases); Young's modulus 18% low and 21% (29 cases); index 1% high and 3% (34 cases); dielectric constant κ 3% low and 37% (76 cases); Tauc gap 13% low and 23% (31 cases, and 1 with no value). Over amorphous materials of all sorts, they were 1% high and 2% for 50 bond lengths, and 1% high and 13% for 53 coordination numbers. No formation energy or thermal conductivity was compared.", "properties": {"density": {"bar": "met", "least_change_taken_as_resolved": "12%"}, "Young's modulus": {"bar": "missed, with an error in a change of 21% (23% among films), against a bar of 11% and 64% for predicting no change", "least_change_taken_as_resolved": "26%"}, "refractive index": {"bar": "missed, with an error in a change of 4.1% among films, against a bar of 3.5% and 19% for predicting no change", "least_change_taken_as_resolved": "7%"}, "dielectric constant κ": {"bar": "missed, with an error in a change of 37% (45% among films), against a bar of 15% and 90% for predicting no change", "least_change_taken_as_resolved": "57%"}, "Tauc gap": {"bar": "missed, with an error in a change of 23%, against a bar of 9% and 39% for predicting no change", "least_change_taken_as_resolved": "26%"}, "mean bond length": {"bar": "missed, with an error in a change of 2.7% among films, against a bar of 2% and 22% for predicting no change", "least_change_taken_as_resolved": "4%"}, "mean coordination number": {"bar": "missed, with an error in a change of 13% (15% among films), against a bar of 10% and 69% for predicting no change", "least_change_taken_as_resolved": "17%"}}}, "known_limit": "In the comparison with measurements, five of nine films with much La or Zr had a calculated κ of 1.6 to 1.8 times the measured one, though two of LaLuO₃ had a third too little. So a rise in κ that comes from adding either may not be real.", "atoms_in_the_cell": {"La": 23, "Lu": 9, "N": 26, "O": 29, "Zr": 10}, "density_g_per_cm3": 6.607, "mean_coordination": 5.738, "mean_bond_length_angstrom": 2.377, "formation_energy_ev_per_atom": -2.608, "static_dielectric_constant": 24.954, "refractive_index": 2.446, "tauc_gap_ev": 2.661, "electronic_dielectric_constant": 5.506, "hse06_gap_between_levels_at_gamma_ev": 2.431, "failures": ["It gave no elastic constants. The electrons didn't reach self-consistency."], "structure_from_the_learned_potential": {"cubic_cell_side_angstrom": 11.832, "positions_angstrom": {"La": [[7.942, 1.521, 10.826], [6.524, 4.308, 0.455], [3.16, 2.667, 1.941], [2.754, 2.691, 6.709], [1.053, 10.029, 5.931], [11.226, 1.356, 8.651], [2.853, 10.272, 0.862], [6.732, 7.984, 7.447], [4.48, 10.703, 8.161], [10.607, 7.754, 8.097], [6.428, 1.87, 7.578], [4.402, 7.901, 10.513], [0.801, 7.183, 10.7], [10.235, 10.065, 11.556], [6.464, 8.222, 2.133], [3.457, 5.959, 1.104], [0.949, 8.208, 2.855], [6.582, 10.364, 11.076], [11.678, 3.948, 3.266], [6.065, 3.032, 4.005], [2.673, 7.045, 7.489], [3.904, 1.543, 10.566], [11.762, 1.311, 0.468]], "Lu": [[9.105, 1.925, 5.608], [5.514, 0.058, 2.154], [4.678, 4.644, 9.72], [7.771, 4.785, 8.841], [4.718, 0.078, 5.214], [9.428, 8.121, 5.024], [5.872, 5.347, 6.243], [3.066, 5.842, 4.345], [1.564, 4.121, 9.816]], "N": [[5.713, 10.275, 4.079], [6.789, 1.056, 5.162], [7.659, 6.544, 5.21], [5.689, 6.56, 0.333], [6.595, 3.252, 9.932], [10.125, 3.186, 1.471], [3.234, 10.698, 10.249], [11.209, 9.285, 4.332], [6.659, 10.768, 7.022], [2.944, 6.071, 9.919], [7.829, 3.884, 6.748], [9.046, 0.922, 7.573], [5.901, 5.76, 8.294], [9.333, 0.34, 4.102], [2.287, 8.018, 0.432], [8.53, 5.271, 11.107], [1.054, 8.895, 8.131], [1.857, 4.838, 5.884], [6.932, 1.718, 1.503], [9.688, 0.175, 1.265], [4.181, 3.762, 11.827], [11.738, 11.489, 10.349], [5.29, 9.953, 1.091], [9.106, 9.309, 6.796], [10.277, 7.946, 10.469], [10.753, 3.494, 5.486]], "O": [[4.89, 3.495, 6.008], [4.178, 7.43, 3.015], [8.619, 11.109, 10.075], [3.442, 10.293, 5.954], [1.564, 2.244, 10.891], [1.476, 5.726, 2.833], [4.289, 0.981, 7.106], [8.501, 9.47, 3.54], [11.699, 10.002, 1.641], [8.43, 3.38, 3.916], [0.249, 4.983, 11.379], [6.774, 8.559, 9.758], [4.428, 8.425, 8.214], [8.083, 8.801, 0.385], [8.508, 6.816, 8.641], [4.256, 4.442, 3.13], [3.398, 3.235, 8.834], [10.146, 2.551, 10.451], [4.487, 6.922, 5.73], [5.986, 0.414, 9.678], [0.691, 3.21, 8.023], [2.103, 7.915, 5.066], [2.607, 9.881, 3.287], [10.485, 6.304, 5.996], [0.369, 5.906, 8.455], [3.86, 0.69, 0.935], [0.969, 2.217, 2.446], [1.236, 0.029, 7.688], [4.345, 1.337, 3.584]], "Zr": [[8.443, 10.881, 8.01], [10.214, 4.236, 11.568], [7.528, 10.927, 4.984], [8.343, 7.327, 10.72], [10.16, 10.589, 3.047], [0.059, 4.746, 6.725], [8.905, 4.903, 5.388], [1.386, 10.612, 9.287], [8.836, 1.666, 2.365], [3.954, 8.897, 4.42]]}}, "structure_relaxed_by_dft": {"cubic_cell_side_angstrom": 11.784, "positions_angstrom": {"La": [[8.377, 1.519, 10.43], [6.677, 4.178, 0.501], [3.009, 2.556, 2.02], [2.69, 2.602, 6.883], [1.044, 10.187, 5.589], [11.009, 1.767, 8.103], [2.605, 10.289, 0.801], [6.634, 7.93, 7.571], [4.597, 10.669, 8.495], [10.575, 7.963, 7.928], [6.303, 1.959, 7.609], [4.649, 8.0, 10.789], [0.919, 7.109, 10.604], [10.527, 10.089, 11.271], [6.462, 8.023, 2.245], [3.498, 5.843, 1.12], [1.045, 7.959, 2.841], [7.135, 10.556, 11.591], [11.757, 3.9, 3.683], [5.947, 2.861, 3.993], [2.627, 7.426, 7.456], [4.323, 1.527, 10.793], [11.748, 1.199, 0.588]], "Lu": [[8.913, 1.772, 5.466], [5.294, 11.626, 2.34], [4.795, 4.7, 9.74], [7.935, 4.735, 8.799], [4.715, 11.667, 5.429], [9.332, 8.001, 4.882], [5.878, 5.314, 6.188], [3.072, 5.628, 4.423], [1.892, 3.92, 10.209]], "N": [[5.638, 10.024, 4.09], [6.789, 0.944, 5.079], [7.61, 6.397, 4.938], [5.749, 6.474, 0.436], [6.697, 3.204, 9.98], [9.628, 2.75, 0.69], [2.912, 10.991, 10.199], [11.13, 9.13, 4.082], [6.427, 10.725, 6.905], [3.008, 5.988, 10.127], [7.656, 3.833, 6.582], [8.729, 0.981, 7.598], [5.998, 5.713, 8.253], [9.36, 0.218, 3.933], [2.109, 8.012, 0.607], [8.514, 5.416, 11.123], [0.901, 9.326, 7.895], [1.579, 4.475, 5.575], [6.668, 1.494, 1.637], [9.202, 11.611, 1.041], [4.27, 3.697, 0.077], [11.525, 0.186, 10.003], [5.282, 9.748, 0.969], [8.835, 9.407, 6.507], [10.384, 7.968, 10.308], [10.617, 3.319, 5.937]], "O": [[4.704, 3.565, 5.963], [4.117, 7.266, 3.067], [8.804, 10.816, 9.893], [3.423, 10.0, 6.118], [1.78, 2.266, 11.557], [1.514, 5.526, 2.862], [4.228, 0.89, 7.24], [8.361, 9.329, 3.451], [0.062, 10.617, 1.486], [8.572, 3.262, 3.753], [0.294, 4.954, 11.319], [6.829, 8.73, 9.857], [4.422, 8.388, 8.46], [8.329, 8.661, 0.532], [8.538, 6.848, 8.557], [4.227, 4.319, 3.104], [3.593, 3.081, 8.997], [9.753, 3.332, 9.518], [4.448, 6.951, 5.804], [6.263, 0.273, 9.691], [0.844, 3.509, 8.293], [2.027, 7.718, 5.071], [2.535, 9.785, 3.409], [10.412, 6.196, 5.844], [0.5, 6.381, 8.123], [3.731, 0.581, 1.111], [0.767, 2.178, 2.642], [1.17, 0.497, 7.255], [4.2, 1.195, 3.785]], "Zr": [[8.2, 10.846, 7.961], [10.16, 4.293, 11.248], [7.482, 10.677, 4.952], [8.436, 7.424, 10.661], [10.03, 10.458, 2.817], [0.062, 4.813, 6.817], [8.844, 4.789, 5.284], [1.268, 11.09, 8.959], [8.631, 1.473, 2.156], [3.942, 8.731, 4.477]]}}, "run_times": ["melt and quench on the learned potential PET-MAD-S 1.6 (with VASP's single points, to correct its pressure), 6 runs (97 to 99 atoms): 6,484 to 8,503 s each on 4 vCPUs (AMD EPYC).", "r²SCAN+rVV10 relaxation in VASP, 6 runs (97 to 99 atoms): 2,915 to 13,914 s each on 16 vCPUs (AMD EPYC, Intel Xeon).", "r²SCAN response to a field in VASP, 4 runs (97 to 99 atoms): 4,102 to 8,169 s each on 16 vCPUs (AMD EPYC, Intel Xeon).", "r²SCAN+rVV10 force constants in VASP, 4 runs (97 to 99 atoms): 1,407 to 3,096 s each on 16 vCPUs (AMD EPYC, Intel Xeon).", "r²SCAN+rVV10 elastic constants in VASP, 5 runs (97 to 99 atoms): 2,084 to 4,466 s each on 16 vCPUs (AMD EPYC, Intel Xeon).", "HSE06 levels in VASP, 4 runs (97 to 99 atoms): 460 to 1,091 s each on 16 vCPUs (AMD EPYC, Intel Xeon).", "r²SCAN optical spectrum in VASP, 4 runs (97 to 99 atoms): 1,344 to 3,423 s each on 16 vCPUs (AMD EPYC).", "r²SCAN+rVV10 elastic constants in VASP, with no result: 7,730 s on 16 vCPUs (AMD EPYC)."]}